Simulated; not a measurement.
{"formula": "La3Te4", "space_group": "I-43d", "property": "relaxed structure and ground state", "method": {"name": "BLYP", "program": "dft", "in_general": "The crystal is relaxed with density functional theory in a plane-wave PAW code, using BLYP, a GGA functional, with spin. DFT starts from a learned potential's guess (PET-MAD or PET-OMat) where that lies near the starting structure, and from the starting structure too where the guess goes far. A few collinear magnetic orders are tried wherever a moment survives, and the relaxation keeps the starting symmetry unless such an order lowers it. All this is at 0 K, for perfectly ordered crystals, without zero-point energy, spin–orbit coupling, a Hubbard U or long-range dispersion forces."}, "values": {"volume_Å3_per_atom": 35.14, "density_g_per_cm3": 6.26, "formation_energy_eV_per_atom": -1.597, "band_gap_eV": 0.0, "magnetic_order": "none"}, "structure": {"cell": {"a": 9.946}, "sites": [["La", "12a", 0.375, 0, 0.25], ["Te", "16c", 0.0727, 0.0727, 0.0727]], "relaxed_in": "BLYP", "starting_structure": "a measured one from the Crystallography Open Database", "before_relaxation": {"space_group": "I-43d", "cell": {"a": 9.619}, "sites": [["La", "12a", 0.375, 0, 0.25], ["Te", "16c", 0.083, 0.083, 0.083]]}}, "measured": ["Measured at an unlisted temperature: a = 9.619 Å (Inorganic Materials (USSR) 1, 943, 1965; COD 1537887). The relaxed volume is 10.6% larger. In the measured cell, the relaxed fractional coordinates put every atom within 0.18 Å of its measured place."], "notes_on_the_results": {"notes": ["Relaxed La₃Te₄: space group I-43d, 14 atoms in the primitive cell, 35.14 Å³ per atom, 6.26 g/cm³", "Neighbours: La has 8 Te (4 at 3.33 and 4 at 3.56 Å). Te has 6 La (3 at 3.33 and 3 at 3.56 Å).", "DFT ends in this structure both from the starting structure and from a learned potential's guess.", "Formation energy: −1.597 eV per atom, from double hcp La (space group P6_3/mmc) and trigonal Te (space group P3_121).", "Magnetism: no moments. No lower state came from starting with parallel or opposed spins.", "Band gap (BLYP): none, so it is a metal. The density of states at the Fermi level, averaged over about 0.1 eV, is 1.25 per eV per atom."]}, "run_times": {"this_calculation": ["BLYP single point, 8 runs (14 atoms): from 15 s (4×4×4 k-mesh, light settings) to 1.8 min (4×4×4 k-mesh, spin-polarised, light settings) on 4 vCPUs, summing to 6.1 min.", "BLYP single point, 2 runs (28 atoms, 32 k-points, spin-polarised, light settings): 54 to 66 s each on 16 vCPUs (AMD EPYC).", "BLYP relaxation, 3 runs (14 atoms): from 45 s (32 k-points, 5 steps) to 3.3 min (5×5×5 k-mesh, 6 steps) on 4 vCPUs, summing to 4.8 min.", "BLYP relaxation (14 atoms, 6×6×6 k-mesh, 2 steps): 28 s on 16 vCPUs (Intel Xeon).", "BLYP single point with band energies, 2 runs (14 atoms, 5×5×5 k-mesh, bands at 29 k-points): 40 to 45 s each on 4 vCPUs (AMD EPYC).", "Together these used 89 vCPU-minutes."]}}